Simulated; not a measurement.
{"formula": "Li6NBr2Cl", "space_group": "I4/m", "property": "orbital make-up of the electronic states", "method": {"name": "r²SCAN, with Löwdin's projections of the states", "program": "our DFT code", "known_error": "In our tests on 61 crystals, our DFT code and VASP agreed within 0.05 eV on a centre and 1 point on a share nine times in ten, but another choice of orbitals often changes a share by 10 to 60% of itself, and typically moves a centre by 0.1 eV, or by 0.3 for an early metal's d and 0.7 for a metal's p."}, "notes": ["Our DFT code projects the states on free atoms' orbitals, made orthogonal by Löwdin's method, and our own script averages over energy, so counts and shares are approximate.", "A shell's centre is the mean energy of the middle 80% of its filled states, over all its element's atoms, and its marks are the means around their 10% and 90% points. Its count includes its share of the bonds, so a formally empty shell has one too.", "What a shell has below the lowest energy that is counted, as in the 2s bands of N, O and F, is left out, so its count can be short.", "Energies are from the valence-band top, and states are counted down to −12 eV. A shell may have gaps between its marks, so its centre is a mean and needn't be a level. Weight in a distant band can pull a mark far out, and the centre too.", "The shares of the highest filled and the lowest empty state are means over any states that are degenerate with them. Those within 0.3 eV can differ, since a flatter band nearby can outweigh that state.", "These states are calculated without spin–orbit coupling, which would split Br 4p.", "The remaining notes are on the crystal's structure and ground state.", "The gap in r²SCAN is typically 20 to 30% too narrow, by our tests."], "caution": "Some of these results are doubtful; see the notes after them.", "values": {"filled_shells": {"N 2p": {"electrons_per_atom": 5.1, "centre_eV": -0.19, "lower_mark_eV": -0.4, "upper_mark_eV": -0.1}, "Br 4p": {"electrons_per_atom": 5.7, "centre_eV": -3.71, "lower_mark_eV": -4.8, "upper_mark_eV": -3.2}, "Cl 3p": {"electrons_per_atom": 5.7, "centre_eV": -4.72, "lower_mark_eV": -5.2, "upper_mark_eV": -3.4}}, "shares_within_0.3_eV_of_the_valence_band_top_percent": {"N 2p": 82, "Br 4p": 5, "the rest": 12}, "shares_within_0.3_eV_of_the_conduction_band_bottom_percent": {"N 2p": 2, "Br 4p": 1, "the rest": 96}, "shares_of_the_highest_filled_state_percent": {"N 2p": 83, "Br 4p": 7, "the rest": 10}, "shares_of_the_lowest_empty_state_percent": {"the rest": 100}}, "structure": {"cell": {"a": 6.167, "c": 8.728}, "sites": [["Li", "4e", 0, 0, 0.2178], ["Li", "8h", 0.1407, 0.2763, 0], ["N", "2a", 0, 0, 0], ["Br", "4d", 0, 0.5, 0.25], ["Cl", "2b", 0, 0, 0.5]], "relaxed_in": "r²SCAN", "starting_structure": "a calculated one, made by putting other elements into a structure from the Materials Project or the Crystallography Open Database and relaxing it with the learned potential PET-OMat"}, "ground_state": {"method": "r²SCAN", "program": "our DFT code", "energy_above_hull_meV_per_atom": 27, "magnetic_order": "none"}, "notes_on_the_results": {"notes": ["The rest of the states lies in shells that aren't named, such as most elements' outer s, or in no orbital, as between the atoms. At the conduction-band bottom it is so large that the named shells are a poor description. Most metals' empty p shells aren't projected on, so their neighbours' counts and shares take in part of that weight."]}, "run_times": {"this_property": ["Our DFT code, r²SCAN single point with density of states (10 atoms, 6×6×6 k-mesh, 13×13×13 k-mesh for the density of states): 14 s on 16 vCPUs (Intel Xeon)."]}}